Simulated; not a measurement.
{"formula": "In3Ga", "space_group": "Cmcm", "property": "plasma frequency and Fermi velocity", "method": {"name": "r²SCAN", "program": "The DFT code and BoltzTraP2 26.3.1", "known_error": "In our tests on 28 metals, its plasma frequencies missed the measured ones by 13% in the median and were mostly too high, most of all in the magnets Fe and FeSn, at 1.7 and 2.6 times the measured."}, "notes": ["BoltzTraP2 interpolated the bands from 3400 irreducible k-points. The sums over the Fermi surface are at 300 K, without spin–orbit coupling. The plasma frequency is Drude's, unscreened. All electrons are taken to have one mean free path λ, which isn't calculated. Correlations that make electrons heavier are left out."], "values": {"plasma_frequency_eV": 8.52, "rms_fermi_velocity_1e5_m_per_s": 12.5, "resistivity_times_mean_free_path_1e-16_ohm_m2": 8.99, "lowest_plasma_frequency_eV": 8.35, "highest_plasma_frequency_eV": 8.6, "resistivity_times_mean_free_path_along_best_axis_1e-16_ohm_m2": 8.74, "resistivity_times_mean_free_path_along_worst_axis_1e-16_ohm_m2": 9.17}, "structure": {"cell": {"a": 3.445, "b": 13.028, "c": 8.651}, "sites": [["In", "4c", 0, 0.0408, 0.25], ["In", "8f", 0, 0.3721, 0.0507], ["Ga", "4c", 0, 0.7371, 0.25]], "relaxed_in": "r²SCAN", "starting_structure": "a calculated one from the Alexandria database"}, "ground_state": {"method": "r²SCAN", "program": "dft", "energy_above_hull_meV_per_atom": 62, "magnetic_order": "none"}, "notes_on_the_results": {"notes": ["The plasma frequency is 8.60 eV along c, 8.59 along b and 8.35 along a, with a root mean square of 8.52. On their own k-mesh, these sums have 0.43 states per eV and atom at the Fermi level.", "The resistivity times λ is 8.74 × 10⁻¹⁶ Ω m² along b, 9.08 along a and 9.17 along c, with a harmonic mean of 8.99."]}, "run_times": {"this_property": ["r²SCAN single point with band energies (8 atoms, 270 k-points, bands at 88 k-points): 18 s on 4 vCPUs (AMD EPYC).", "r²SCAN single point with band energies, 9 runs (8 atoms, 270 k-points): from 12 s (bands at 195 k-points) to 41 s (bands at 1,700 k-points) on 16 vCPUs (AMD EPYC), summing to 3.2 min.", "BoltzTraP2, band interpolation and Boltzmann transport, 4 runs (8 atoms, 8 bands): from 15 s (88 irreducible k-points) to 21 s (1,260 irreducible k-points) on 4 vCPUs (AMD EPYC), summing to 66 s.", "BoltzTraP2, band interpolation and Boltzmann transport (8 atoms, 8 bands, 3,400 irreducible k-points): 47 s on 32 vCPUs (AMD EPYC).", "Together these used 82 vCPU-minutes."]}}